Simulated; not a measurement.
{"formula": "WFe2Pt", "space_group": "I-4m2", "property": "electric field gradients and quadrupole couplings", "method": {"name": "r²SCAN", "program": "dft", "known_error": "These runs use the DFT code's usual PAW data, as the ground state did."}, "notes": ["The gradients are for atoms at rest. Vzz is the tensor's principal value of largest size. A site's number counts its element's sites in the structure's order.", "Spin–orbit coupling is left out, which can move the gradients at and beside W and Pt. In our tests it moved some heavy elements' by next to nothing, and Bi's in Bi₂Se₃ by over half.", "We haven't compared a gradient at W and Pt with measurement, so the known error doesn't cover it.", "The gradients are those of the magnetic state, whose order, uneven filling of the orbitals or slight distortion can give a site a gradient or an asymmetry that the structure's symmetry forbids. Where it makes a site's atoms differ, the largest is given.", "The remaining notes are on the crystal's structure and ground state.", "r²SCAN puts the magnetic metals Cr, Fe and Co too low in energy beside many of their compounds, so one that has been made can seem unstable, most of all where that element is among its competing phases.", "r²SCAN can give a metal moments that are too large, or that the real one lacks, and can choose the wrong order."], "caution": "Some of these results are doubtful; see the notes after them.", "values": {"sites": {"W": {"Vzz_1e21_V_per_m2": -0.08, "asymmetry": 0.0}, "Fe1": {"Vzz_1e21_V_per_m2": 2.97, "asymmetry": 0.0}, "Fe2": {"Vzz_1e21_V_per_m2": -7.57, "asymmetry": 0.0}, "Pt": {"Vzz_1e21_V_per_m2": -7.7, "asymmetry": 0.0, "Vzz_axis": "along c"}}}, "structure": {"cell": {"a": 3.723, "c": 7.785}, "sites": [["W", "2a", 0, 0, 0], ["Fe", "2b", 0, 0, 0.5], ["Fe", "2c", 0, 0.5, 0.25], ["Pt", "2d", 0, 0.5, 0.75]], "relaxed_in": "r²SCAN", "starting_structure": "a calculated one from the Alexandria database"}, "ground_state": {"method": "r²SCAN", "program": "dft", "energy_above_hull_meV_per_atom": 166, "magnetic_order": "ferrimagnetic"}, "notes_on_the_results": {"notes": ["By Löwdin's projections in the DFT code, Pt's d orbitals hold 8.86 electrons, and dxy + dx²−y² − (dxz + dyz)/2 − dz² is +0.03, with z along the axis of Vzz. These counts move charge from anions to cations, so they compare only between sites with like neighbours, and to about 0.03 electron. A positive imbalance makes Vzz more positive, but uneven p orbitals, which aren't counted, often outweigh it.", "The gradient at Pt is what is left of large parts that cancel.", "At W, Fe1 and Fe2, a coarser mesh of k-points may change the gradient by up to a quarter, or by 0.04 × 10²¹ V/m² where it is small."]}, "run_times": {"this_property": ["r²SCAN single point with electric field gradients (4 atoms, 18,000 k-points, spin-polarised): 6.0 min on 16 vCPUs (Intel Xeon).", "r²SCAN single point with electric field gradients on a coarser k-mesh as a check (4 atoms, 7,776 k-points, spin-polarised): 2.7 min on 4 vCPUs (Intel Xeon).", "r²SCAN single point (4 atoms, 3,888 k-points, spin-polarised): 2.2 min on 4 vCPUs (AMD EPYC).", "Together these used 1.9 vCPU-hours."]}}